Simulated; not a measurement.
{"formula": "Mg3Se2S", "space_group": "Cc", "property": "spontaneous polarisation and its reversal", "method": {"name": "r²SCAN+rVV10, by the Berry phase along a path from a relaxed non-polar structure, at 0 K", "program": "The DFT code, with our own scripts for that structure, the path, the branch and the barrier", "known_error": "The error of these figures isn't known, since our tests against measurement counted no such run."}, "notes": ["Of six far references that were found, DFT was given only the one that a learned potential, PET-OMat, chose after relaxing each itself. No value here is the potential's.", "The search can miss a real ferroelectric, as in our tests it did NaNO₂, which reverses by turning its groups.", "The remaining notes are on the crystal's structure and ground state.", "The gap in r²SCAN+rVV10 is typically 20 to 30% too narrow, by our tests."], "caution": "Some of these results are doubtful; see the notes after them.", "structure": {"cell": {"a": 7.143, "b": 12.379, "c": 7.138, "beta": 109.4}, "sites": [["Mg", "4a", 0, 0.0774, 0], ["Mg", "4a", 0.0032, 0.2436, 0.5133], ["Mg", "4a", 0.0176, 0.4162, 0.0138], ["Se", "4a", 0.3811, 0.0839, 0.1337], ["Se", "4a", 0.3824, 0.2525, 0.6336], ["S", "4a", 0.3818, 0.4186, 0.1342]], "relaxed_in": "r²SCAN+rVV10", "starting_structure": "a calculated one from the Alexandria database"}, "values": {"spontaneous_polarisation_μC_per_cm2": null, "switching_barrier_upper_bound_meV_per_atom": null, "polar_well_depth_upper_bound_meV_per_atom": null, "ideal_switching_field_upper_bound_MV_per_cm": null}, "ground_state": {"method": "r²SCAN+rVV10", "program": "dft", "energy_above_hull_meV_per_atom": 39, "magnetic_order": "none"}, "notes_on_the_results": {"notes": ["This run failed a check, so its figures are only in these notes, as calculated, and aren't given as values. The route that was found is so long and so high that it says little of the crystal's own polarisation.", "The polarisation came out as 66.6 μC/cm², along [1 0 1]. The polarisation is the change from the reference, a non-polar structure halfway to the reversed crystal, on the one branch that the Berry phase follows over 11 points of a path from there to the crystal, which are interpolated and not relaxed. It is the charge that this route carries, and one that moves other atoms, or turns whole molecules, can give another size or the opposite sign.", "Relaxed with its symmetry held, the reference has space group Immm, and came out 28.2 meV per atom below the crystal.", "With its own axes and origin, it has a = 3.792 Å, b = 5.373 Å and c = 11.394 Å, with Mg at 2a (0, 0, 0), Mg at 4i (0, 0, 0.3417), Se at 4j (0.5, 0, 0.1674) and S at 2d (0.5, 0, 0.5).", "From the reference to the crystal, the crystal's sites move along the polarisation by Mg1 +0.97, Mg2 +1.03, Mg3 +1.10, Se1 −0.01, Se2 0.00 and S 0.00 Å, measured from the mean of the S atoms. The largest shift in any direction is 1.51 Å, of Mg.", "Barrier to reversal: at most 195 meV per atom, which is the rise out of the reference, since that lies lower. The crystal needs only 167 meV per atom, or less, to fall into it, over a hump at 42% of the way. The points between the two are interpolated and not relaxed, and another route could be easier.", "Ideal switching field: at most 89.5 MV/cm, from the path's steepest slope of the energy against the polarisation, with the whole crystal turning over at once. Real crystals switch at far lower fields, by moving the walls between domains, if they don't break down first.", "The path has a gap at every point that was calculated, and the reference's is 2.67 eV.", "The search found only far references, which take a large shear, or a shift of over 1.2 Å for some atom or 0.56 Å as a root mean square. A real crystal may well not switch by so long a route.", "The reference lies below the crystal, so the crystal is at best metastable."]}, "run_times": {"this_property": ["The learned potential PET-OMat, screening of polarisation-switching paths (12 atoms, 6 paths): 32 s on 4 vCPUs (AMD EPYC).", "r²SCAN+rVV10 relaxation, 3 runs (12 atoms): from 8 s (36 k-points, 4 steps) to 11 s (192 k-points, 3 steps) on 16 vCPUs (AMD EPYC), summing to 30 s.", "r²SCAN+rVV10 single point (6 atoms, 320 k-points): 10 s on 4 vCPUs (AMD EPYC).", "r²SCAN+rVV10 single point with band energies, 2 runs (6 atoms, 72 k-points): 7 s (bands at 21 k-points) and 9 s (bands at 108 k-points) on 4 vCPUs (AMD EPYC).", "r²SCAN+rVV10 single point with Berry-phase polarisation, 11 runs (12 atoms, 4×4×4 k-mesh): 36 to 62 s each on 4 vCPUs (AMD EPYC), summing to 9.5 min.", "Together these used 50 vCPU-minutes."]}}